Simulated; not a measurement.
{"series": "dissociative adsorption, as the face changes (reaction: B(CH₃)₃(g) → B(CH₃)₂* + CH₃*; crystal: 4H-SiC; cover of the other sites: H; site: an atom of a step's edge and the lower terrace's nearest)", "what_changes": "the face", "about": "These values are gathered from the members' own records, and the series may have further members that aren't given here. A pair of members is compared in the methods that have both. The methods disagree on it if two put it in opposite orders, each by more than any stated margin, and it's otherwise too close to tell if one is within that margin. Signs are counted likewise. A percentage is null where the mean size is within the margin. Agreement between methods doesn't show that they're right.", "quantities": [{"quantity": "the reaction energy, in eV", "methods_and_checks": ["Plane-wave PAW DFT on slabs in the DFT code, with no zero-point terms. A learned potential proposed the structures, r²SCAN+rVV10 converged them, and any other method is a single point on those. This sort of step missed our check against measurements. Against 3 measured activation energies of hydrides' and HCl's sticking on Si(001) and Ge(001), with zero-point terms added and the lowest of our mechanisms for each, r²SCAN+rVV10 was off by 0.33 eV on average (98% of their mean size), and too low in each. On the same structures the error was 0.26 eV (77%) in HSE06-D3(BJ), 0.21 eV (62%) in rev-vdW-DF2, 0.19 eV (57%) in RPBE. An apparent activation energy of sticking is only a rough measure of the saddle's energy from the gas. RPBE has no dispersion term, so can put a state that dispersion binds, as it does a large adsorbed molecule, far too high. The methods' agreement is therefore also counted without it."], "members": [{"member": "(000-1) with bilayer steps, at an atom of a step's edge and the lower terrace's nearest (bare Si and bare C)", "r²SCAN+rVV10": -1.91, "HSE06-D3(BJ)": -2.27, "rev-vdW-DF2": -1.85, "RPBE": -0.34}, {"member": "(0001) with bilayer steps, at an atom of a step's edge and the lower terrace's nearest (bare C and bare Si)", "note": "Its own record lists a doubt.", "r²SCAN+rVV10": -2.72, "HSE06-D3(BJ)": -3.08, "rev-vdW-DF2": -2.68, "RPBE": -1.26}], "agreement": {"margin": 0.03, "all methods but RPBE": {"on_each_member's_sign": {"agree": 2, "disagree": 0}, "on_each_pair's_order": {"agree": 1, "disagree": 0}}, "all methods": {"on_each_member's_sign": {"agree": 2, "disagree": 0}, "on_each_pair's_order": {"agree": 1, "disagree": 0}}, "HSE06-D3(BJ) against r²SCAN+rVV10": {"on_each_member's_sign": {"agree": 2, "disagree": 0}, "on_each_pair's_order": {"agree": 1, "disagree": 0}, "mean_difference": -0.36, "mean_absolute_difference_as_percent_of_the_mean_size": 15.6, "mean_absolute_difference_in_changes_between_members_as_percent_of_their_mean_size": 0.0}, "rev-vdW-DF2 against r²SCAN+rVV10": {"on_each_member's_sign": {"agree": 2, "disagree": 0}, "on_each_pair's_order": {"agree": 1, "disagree": 0}, "mean_difference": 0.05, "mean_absolute_difference_as_percent_of_the_mean_size": 2.2, "mean_absolute_difference_in_changes_between_members_as_percent_of_their_mean_size": 2.5}, "RPBE against r²SCAN+rVV10": {"on_each_member's_sign": {"agree": 2, "disagree": 0}, "on_each_pair's_order": {"agree": 1, "disagree": 0}, "mean_difference": 1.52, "mean_absolute_difference_as_percent_of_the_mean_size": 65.4, "mean_absolute_difference_in_changes_between_members_as_percent_of_their_mean_size": 13.6}}}]}